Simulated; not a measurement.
{"formula": "Sc2NbPd9", "space_group": "P4/mmm", "property": "orbital make-up of the electronic states", "method": {"name": "r²SCAN, with Löwdin's projections of the states", "program": "our DFT code", "known_error": "In our tests on 61 crystals, our DFT code and VASP agreed within 0.05 eV on a centre and 1 point on a share nine times in ten, but another choice of orbitals often changes a share by 10 to 60% of itself, and typically moves a centre by 0.1 eV, or by 0.3 for an early metal's d and 0.7 for a metal's p."}, "notes": ["Our DFT code projects the states on free atoms' orbitals, made orthogonal by Löwdin's method, and our own script averages over energy, so counts and shares are approximate.", "A shell's centre is the mean energy of the middle 80% of its filled states, over all its element's atoms, and its marks are the means around their 10% and 90% points. Its count includes its share of the bonds, so a formally empty shell has one too.", "Energies are from the Fermi level, and states are counted down to −12 eV, or −17 for Sc 3d and Nb 4d. A shell may have gaps between its marks, so its centre is a mean and needn't be a level. Weight in a distant band can pull a mark far out, and the centre too.", "Densities of states are of both spins, and are converged to about 5%, except beside narrow peaks and in dips. Those at the Fermi level are averaged over about 0.1 eV, so beside a steep edge they take in its tail.", "The rest of the states lies in shells that aren't named, such as most elements' outer s, or in no orbital, as between the atoms. Most metals' empty p shells aren't projected on, so their neighbours' counts and shares take in part of that weight.", "The d shell of Sc is wide enough to take in part of the neighbours' states, so its weight in the filled states and at the Fermi level can be too high."], "values": {"filled_shells": {"Sc 3d": {"electrons_per_atom": 1.7, "centre_eV": -2.67, "lower_mark_eV": -4.7, "upper_mark_eV": -0.5}, "Nb 4d": {"electrons_per_atom": 4.0, "centre_eV": -3.31, "lower_mark_eV": -5.4, "upper_mark_eV": -0.6}, "Pd 4d": {"electrons_per_atom": 9.3, "centre_eV": -3.09, "lower_mark_eV": -4.9, "upper_mark_eV": -1.2}}, "states_at_the_fermi_level_per_eV_per_atom": 0.16, "mean_states_per_eV_per_atom_in_ranges_from_the_fermi_level": {"−1.5 to 0 eV": 0.82, "−0.3 to 0 eV": 0.29, "0 to 0.3 eV": 0.11, "0 to 1.5 eV": 0.52}, "shares_at_the_fermi_level_percent": {"Pd 4d": 24, "Nb 4d": 21, "Sc 3d": 16, "the rest": 39}, "states_at_the_fermi_level_per_eV_per_atom_of_its_element": {"Sc 3d": 0.15, "Nb 4d": 0.39, "Pd 4d": 0.05}}, "structure": {"cell": {"a": 3.955, "c": 11.91}, "sites": [["Sc", "2g", 0, 0, 0.3377], ["Nb", "1a", 0, 0, 0], ["Pd", "1c", 0.5, 0.5, 0], ["Pd", "2e", 0, 0.5, 0.5], ["Pd", "2h", 0.5, 0.5, 0.3301], ["Pd", "4i", 0, 0.5, 0.1604]], "relaxed_in": "r²SCAN", "starting_structure": "a calculated one from the Alexandria database"}, "ground_state": {"method": "r²SCAN", "program": "our DFT code", "energy_above_hull_meV_per_atom": 0, "magnetic_order": "none"}, "notes_on_the_results": {"notes": ["Within 1.5 eV of the Fermi level the density of states, per eV and atom and averaged over about 0.1 eV, is highest (1.20) at −0.65 eV. Within 1.5 eV of the Fermi level it is lowest (0.10) at +0.25 eV."]}, "run_times": {"this_property": ["Our DFT code, r²SCAN single point with density of states (12 atoms, 243 k-points, 1,734-point k-mesh for the density of states): 23 s on 16 vCPUs (AMD EPYC)."]}}